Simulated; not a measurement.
{"formula": "La2ScNiIr2Sn3", "space_group": "Amm2", "property": "optical response and colour of a metal", "method": {"name": "r²SCAN", "program": "dft", "known_error": "In our tests on 21 metals, its reflectance near 633 nm missed the measured one by 4 percentage points in the median, but by 19 to 28 in copper, TiN and AuAl₂, and in an earlier test by 38 in VN."}, "notes": ["The spectrum is that of independent particles, without local fields or spin–orbit coupling. The free electrons' damping isn't calculated, but taken as 0.1 eV. The transitions between bands are smeared by 0.1 eV, and their lifetimes, which would smooth peaks and dips, are left out.", "A reflectance is a flat surface's at normal incidence, and the colour is that of its mirror reflection in daylight. They and ε are means over polarisations. The film is free-standing and has that mean ε, and the sunlight is AM1.5G. The sphere is far smaller than the wavelength, and a value for a range is a mean over photon energy.", "r²SCAN misplaces the f levels of La, so the transitions from or to them are unreliable.", "The lowest plasmon is taken as the first energy at which ε₁ rises through zero with an ε₂ under 2, or under 5 if that zero is sharp. The strongest peak of energy loss can lie far higher. Over 8 eV ε₁ often grazes zero, so the plasmon can be many eV wide, and another zero could have counted. Its energy hasn't been tested against measurement."], "structure": {"cell": {"a": 4.043, "b": 12.663, "c": 7.556}, "sites": [["La", "4d", 0, 0.2074, 0], ["Sc", "2a", 0, 0, 0.3888], ["Ni", "2a", 0, 0, 0.7759], ["Ir", "4e", 0.5, 0.1437, 0.2977], ["Sn", "2b", 0.5, 0, 0.0289], ["Sn", "4e", 0.5, 0.1208, 0.6645]], "relaxed_in": "r²SCAN", "starting_structure": "a calculated one from the Open Quantum Materials Database"}, "values": {"unscreened_plasma_energy_of_free_electrons_eV": 2.75, "least_unscreened_plasma_energy_over_polarisations_eV": 2.31, "polarisation_of_plasmon_and_onset": "along a", "lowest_plasmon_eV": 14.1, "interband_onset_eV": null, "reflectance_percent": {"450 nm": 51, "550 nm": 52, "633 nm": 53, "650 nm": 54}, "permittivity_at_633_nm": {"ε1": 4.4, "ε2": 23}, "interband_ε2": {"0.5 eV": 45, "0.75 eV": 30, "1 eV": 28, "1.25 eV": 27, "1.5 eV": 28, "2 eV": 22, "3 eV": 18, "5 eV": 9.9}, "colour_CIELAB": {"L*": 77, "a*": 1, "b*": 1, "C*": 1}, "sunlight_absorbed_by_an_opaque_piece_percent": 46, "daylight_through_a_10_nm_film_percent": 21, "width_of_hyperbolic_range_eV": 0.0, "absorption_of_a_small_sphere_in_water_um2_per_um3": {"400 to 700 nm": 12, "700 to 1350 nm": 4.0}, "mean_interband_ε2_from_800_to_2500_nm": 30}, "ground_state": {"method": "r²SCAN", "program": "dft", "energy_above_hull_meV_per_atom": 97, "magnetic_order": "none"}, "notes_on_the_results": {"notes": ["The free electrons' plasma energy is 2.75 eV (3.4 along a, 2.3 along b and 2.4 along c). The plasmon is given for light polarised along a, where the crystal conducts best. That polarisation's ε₁ first rises through zero at 0.59 eV, but with an ε₂ of 31 that is too damped to count as a plasmon. The lowest zero that is sharp, or has little loss, is the plasmon at 14.10 eV.", "For light polarised along a, the ε₂ of the transitions between bands is already over 1 at 0.3 eV, the lowest energy that is looked at, so no onset is given. A clear window, in which it stays under 1 just above the plasmon, is looked for only where the plasmon lies under 5 eV.", "At 633 nm, depending on the polarisation, it reflects 51% along a, 53% along b and 56% along c, a contrast of 5 points.", "The absorption of a small sphere of it in water has no strong, clear peak between 0.5 and 5 eV, but rises to 54 μm² per μm³ by 5 eV. The sphere's plasmon needs ε₁ near −3.5 and a small ε₂.", "From 2.89 eV to 3.69 eV, ε₁ is negative for one polarisation and positive for another, and that is the widest of several such stretches. But to count as hyperbolic it has to be larger in size than ε₂ in both, and no such range is 0.05 eV wide. Within that stretch it comes nearest at 3.41 eV, where ε is 1.3 + 14i along a, 0.36 + 14i along b and −1.5 + 16i along c."]}, "run_times": {"this_property": ["r²SCAN single point with independent-particle optics (9 atoms, 324 k-points, 165 bands, k·p interpolation between the k-points): 3.5 min on 4 vCPUs (AMD EPYC)."]}}